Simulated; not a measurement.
{"material": "amorphous Si₆₃Y₂₅Al₁₂ oxynitride with 23% N", "nominal_atomic_percent": {"Al": 4.57, "N": 14.25, "O": 47.7, "Si": 23.97, "Y": 9.51}, "how_its_cells_were_made": "The learned potential PET-MAD-S 1.6 cooled 6 melts of about 99 atoms (starting temperature 3800 to 4300 K) at 83 to 95 K/ps, with its pressure corrected to DFT's, to 45% of their starting temperature, and then to 300 K in a few ps. VASP, in r²SCAN+rVV10 without spin, then relaxed each glass's atoms and volume at 0 K. Springs kept the hot anions from pairing. So fast a quench leaves more disorder than a real glass has, and the composition may really crystallise or unmix.", "cell": "Number 5 of 6. One cell's values scatter about the glass's.", "atoms_in_the_cell": {"Al": 5, "N": 14, "O": 46, "Si": 23, "Y": 9}, "structure": {"method": "A learned potential's quench, last relaxed in r²SCAN+rVV10 by our DFT code.", "cubic_cell_side_angstrom": 10.62, "positions_angstrom": {"Al": [[8.15, 0.13, 1.61], [9.35, 3.93, 4.04], [8.9, 10.22, 4.69], [0.95, 6.73, 5.32], [9.26, 3.02, 0.76]], "N": [[1.82, 5.46, 9.74], [8.76, 2.27, 7.49], [7.02, 0.44, 8.89], [8.53, 7.26, 6.59], [6.1, 3.62, 2.83], [5.57, 1.78, 4.7], [8.24, 9.64, 0.13], [5.23, 5.37, 5.07], [2.46, 5.88, 4.71], [9.86, 5.92, 10.25], [1.42, 0.71, 2.49], [4.58, 6.15, 9.39], [7.87, 5.06, 4.56], [3.63, 2.37, 2.71]], "O": [[5.1, 2.93, 0.36], [2.5, 9.35, 6.44], [6.84, 1.04, 2.27], [10.02, 9.34, 5.74], [2.94, 1.02, 5.09], [7.34, 10.49, 5.38], [1.56, 6.27, 2.11], [3.89, 4.83, 1.6], [0.21, 3.49, 0.09], [6.49, 8.58, 2.15], [0.9, 1.78, 7.07], [7.12, 5.86, 0.26], [4.32, 1.25, 9.1], [3.59, 3.62, 8.91], [0.38, 9.37, 0.08], [7.92, 7.74, 4.17], [3.17, 8.12, 0.43], [8.12, 2.53, 4.14], [6.03, 2.78, 7.89], [6.21, 6.23, 2.76], [9.74, 0.78, 9.49], [3.19, 9.62, 8.97], [5.71, 7.71, 6.65], [10.15, 0.77, 4.24], [8.85, 4.45, 1.74], [9.74, 9.0, 8.42], [3.84, 7.52, 2.91], [3.67, 0.05, 0.97], [8.07, 2.71, 10.12], [9.45, 1.46, 1.69], [3.25, 5.55, 7.17], [10.12, 6.14, 4.57], [8.76, 9.65, 2.91], [2.58, 2.23, 0.36], [5.43, 9.23, 10.3], [3.43, 3.43, 5.41], [8.92, 7.16, 1.78], [7.12, 8.15, 8.75], [9.92, 3.65, 5.7], [0.14, 3.17, 3.08], [0.06, 4.1, 8.12], [7.01, 5.51, 7.66], [1.39, 8.01, 4.01], [0.61, 7.35, 6.9], [4.86, 9.74, 4.64], [5.12, 0.38, 6.91]], "Si": [[5.76, 0.19, 5.36], [3.66, 5.05, 5.57], [5.72, 1.23, 8.18], [6.72, 2.15, 3.43], [2.44, 6.91, 3.34], [8.66, 5.84, 0.81], [0.02, 1.52, 2.88], [8.41, 1.57, 8.95], [0.26, 4.75, 9.57], [4.72, 3.49, 1.91], [3.86, 2.51, 10.01], [3.87, 2.17, 4.47], [3.26, 5.26, 8.87], [6.94, 9.49, 9.67], [2.78, 1.18, 1.71], [3.79, 9.48, 10.47], [10.31, 2.86, 7.08], [7.04, 7.14, 7.45], [9.88, 8.26, 6.99], [9.73, 9.8, 9.86], [7.97, 8.19, 2.58], [6.29, 5.04, 3.81], [8.62, 6.51, 5.03]], "Y": [[5.52, 7.77, 4.29], [7.42, 3.54, 6.29], [6.22, 4.58, 9.41], [3.71, 7.94, 7.58], [1.71, 4.2, 1.61], [1.02, 7.37, 0.27], [5.09, 6.95, 0.99], [2.67, 0.64, 7.37], [1.46, 10.09, 4.61]]}}, "density": {"method": "The volume that VASP's r²SCAN+rVV10 gave after the learned potential's quench.", "known_error": "It was 4% from the measured density (root mean square) in 45 oxide glasses and dense films.", "g_per_cm3": 3.48}, "thermal_conductivity": {"method": "Calculated by the harmonic theory of Allen and Feldman, in r²SCAN+rVV10 without spin, by our plane-wave PAW DFT code. That relaxed the cell's atoms again at its volume, to 0.003 eV/Å, and found its force constants by perturbation theory, at 500 eV and Γ. They were interpolated to 4×4×4 wavevectors, with the long-ranged forces of the Born charges. A mode's diffusivity sums its couplings to the others by the heat flux, and we gave that sum's delta function a Gaussian's standard deviation of 1.5 meV, which is four spacings of the lower half of the modes. The modes have Bose–Einstein statistics, and the structure is frozen at every temperature. Anharmonicity, the long free paths of sound waves, any electrons' heat and a film's interfaces are left out.", "known_error": "It usually reads low, and it failed its check on films. For about 55 bulk oxide glasses at room temperature, it gave a median 0.8 of the measured value, and 0.65 to 1.1 for eight in ten. About a quarter of those were measured as diffusivities, which we multiplied by our own heat capacities. For 19 oxide and nitride films the median was 0.8 too, but that range was 0.5 to 1.6, and it predicted the changes between one laboratory's films no better than assuming none. In–Zn and In–Ga–Zn oxides read 0.45 to 0.75, and no oxide of Hf or Zr could be checked. Other temperatures are nearly unchecked, and the cold values can be much lower still, as Si₃N₄'s was at 100 K.", "at_300_k_w_per_m_k": 0.957, "along_x_y_and_z_at_300_k_w_per_m_k": [0.964, 0.91, 0.997], "by_temperature_w_per_m_k": {"100 K": 0.439, "150 K": 0.634, "200 K": 0.776, "250 K": 0.88, "300 K": 0.957, "400 K": 1.06, "500 K": 1.13, "600 K": 1.17}}, "dielectric_response": {"method": "Perturbation theory in r²SCAN+rVV10 by our DFT code, on a shifted 2×2×2 mesh, with the ions' part from the harmonic modes at Γ. One soft mode can dominate that part in a cell.", "known_error": "These weren't themselves checked against measurements. In 356 oxide cells both constants were a median 2% above those of a method in VASP, whose static constant erred by about 25% against measured oxides. That one was 1.6 to 1.8 times too high for five of nine films with much La or Zr, and only 0.4 to 0.6 of the four highest measured constants, those of Nb₂O₅, SrTa₂O₆, LaLuO₃ and a bismuth borate.", "electronic_dielectric_constant": 3.2, "static_dielectric_constant": 9.77, "mean_born_charges_e": {"Al": 2.92, "N": -2.26, "O": -1.96, "Si": 3.24, "Y": 3.64}}, "run_times": ["r²SCAN+rVV10 relaxation, perturbation theory with a field and Allen–Feldman sums in our DFT code (97 atoms): 360 s on 16 vCPUs (AMD EPYC)."]}